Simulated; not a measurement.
{"property": "formation energy and charge levels of a defect in a 2D semiconductor or insulator", "host": "monolayer WTe₂ (2H)", "formula": "WTe2", "defect": "a vacancy on a site of Te beside a vacancy on a site of Te in the same plane of atoms", "symbol": "v_Te–v_Te", "series": ["Atoms on a site of Te, beside a vacancy on a site of Te in the same plane of atoms, in monolayer WTe₂, with what is put in changing", "Monolayers with a vacancy on the site of an anion beside a vacancy on the site of an anion in the same plane of atoms, with the host changing"], "method": "Plane-wave PAW DFT in our DFT code, on a free-standing monolayer that repeats only in its plane, with no symmetry and no vibrations. r²SCAN+rVV10 made 103 rough relaxations in a cell of 36 sites at one k-point, from different sites, remade bonds, random moves and net spins, and from the lowest neutral shapes among 120 relaxations in the learned potential PET-MAD and in another. r²SCAN+rVV10 relaxed the lowest few at each charge in the main cell of 108 sites at Γ, and HSE06, which has no dispersion here, relaxed the lowest few of those, and each charge's shape at the next. r²SCAN+rVV10 also tried HSE06's lowest. rev-vdW-DF2 relaxed only r²SCAN+rVV10's lowest, or failing that HSE06's. Each of these three functionals has its own lattice, which is held. Forces were brought under 0.025 eV/Å. The charges from −2 to +2 were tried. The screened hybrid is a single point on HSE06's structure. It is r²SCAN with a share of exact exchange that follows the sheet's calculated screening, from 5% at short range to 100% at long range. Spin–orbit coupling is only in the values that name it, which are single points with any moment along the normal. Each listed charge's lowest state in the main cell was tested by our DFT code's search for lower electronic states. A charged cell is corrected to a lone defect by our own form of the dielectric-slab correction (after Komsa and others, Phys. Rev. X 4, 031044), with r²SCAN+rVV10's static polarisabilities and the far atoms' potentials.", "lab_check_and_known_error": "This kind missed its lab check for levels, sites and ionisation energies, and passed it for the type of doping. The levels were measured by tunnelling in Mo and W dichalcogenides on substrates, while these sheets are free, and are themselves uncertain by 0.1 to 0.35 eV. With spin–orbit shifts added, HSE06's one-electron levels missed 21 measured depths by 0.30 eV on average (14% of the gap, against a mark of 10%), mostly by being shallower, and ordered 87% of clearly different pairs rightly. Its charge transition levels missed 12 by 0.29 eV (15%), the screened hybrid's by 0.27 (14%), and both ordered only 55% rightly. HSE06 had the measured type of doping in 24 of 26 cases, and the site, shape or spin in 10 of 14, some of them measured on thicker crystals, and two hosts' ionisation energies missed by 3% on average. Before doubtful measurements were set aside those were 25 of 29, 10 of 15 and, for three hosts, 6%. No formation energy was checked against a measurement. In r²SCAN+rVV10, and mostly in Mo and W dichalcogenides, a cell about twice as large moved formation energies and levels by 0.02 eV on average (under 1% of the mean energy or gap), though a shallow carrier's can move by 0.2. In that functional VASP repeated 49 formation energies to 0.02 eV on average (0.7% of their mean size), and 99 levels to under 0.01 eV (0.3% of the gap). In 59 cases from across this kind, a search with three times the starts found an HSE06 state that was over 0.1 eV lower (4% of a typical gap) at 10 of 195 charges, by up to 0.85 eV, though at none in a Mo or W dichalcogenide.", "definitions": "A defect counts as named while its guests stay near their sites and no other atom leaves its own by most of a bond. Other defects of the same atoms, such as swaps, weren't searched in full. Charge transition levels are thermodynamic, between the lowest shapes and spins found at each charge, and include the weakly screened energy of charging a sheet in vacuum. Of the band gaps, only the screened hybrid's and G₀W₀'s have that energy too, so a level just beyond another method's edge (a negative depth) can be inside a free sheet's gap. The screened hybrid's depths can be a few tenths of an eV too large, as its gap is mostly wider than G₀W₀'s and lacks spin–orbit coupling. A substrate or a dielectric would narrow the gap, and make donors and acceptors shallower. A carrier spreads over the cell if its mean weight on the outer half of the atoms is over 60% of that on all. A charge that is only such a carrier isn't counted, and a method that doesn't hold a charge has no value for its levels. A defect that is positive at mid-gap acts as a donor, and one that is negative as an acceptor, while a neutral one may still be a deep trap. There two charges are given where a level lies within 0.1 eV, and a neutral defect's spread carrier counts as given up. The screening length is 2π times the in-plane polarisability. One-electron levels are Kohn–Sham eigenvalues above that method's valence band, aligned by the far atoms with no charge correction. They're among the ten bands on either side of the last filled one, less those that spread over the cell. Without spin or spin–orbit coupling each holds two electrons. HSE06's solid reservoirs have r²SCAN+rVV10's cells, which are scaled to its own minimum unless they hold layers, chains or molecules. In a limit that is rich in one of the host's elements, the monolayer sets the other's, and no further compound is considered. A method in which the monolayer is unstable against its elements has no such limits. Heights count from the bent sheet, and nearest atoms are in Å from the defect's middle, with z along the normal. Moments are Hirshfeld's. A small v is a vacancy.", "notes": ["This semiconducting 2H form of WTe₂ is metastable. In r²SCAN+rVV10 the 1T′ monolayer is 0.12 eV lower for each formula unit.", "v_Te–v_Te(0) is counted, in r²SCAN+rVV10 and the runs that start from it, with another shape. There: One Te lies 1.48 Å inwards from a site of Te, with 3 W at 2.51 and 2.85 (×2) Å and 1 Te at 3.30 Å. One Te lies 0.26 Å beyond the sheet's outer plane of atoms, in a hollow, with 3 W at 2.70 and 2.80 (×2) Å and 1 Te at 3.30 Å. A site of Te is empty, and around it W–W is 2.56, 2.92 and 3.45 Å, against 3.54 Å in the perfect sheet. A site of Te is empty, and around it W–W is 4.18 and 4.85 (×2) Å, against 3.54 Å in the perfect sheet. A site of Te is empty, and around it W–W is 2.56, 2.92 and 3.45 Å, against 3.54 Å in the perfect sheet. Of the host's atoms, these have drawn together: W–W from 3.54 to 2.56 Å (×2), W–W from 3.54 to 2.92 Å (×2) and W–W from 3.54 to 3.12 Å (×2). The sheet bends by 0.2 Å across the cell.", "In HSE06 the level to the charge +2 lies well inside the valence band, and isn't listed.", "In HSE06 and the screened hybrid the charge +1 is stable over less than 0.15 eV, which is within the method's error."], "host_values": {"lattice_constants_Å": {"HSE06": [3.52], "r²SCAN+rVV10": [3.538], "rev-vdW-DF2": [3.541]}, "bonds_in_HSE06_Å": {"W–Te": [2.71]}, "band_gap_eV": {"HSE06": 1.53, "screened hybrid": 1.9, "r²SCAN+rVV10": 1.18, "rev-vdW-DF2": 1.1, "r²SCAN+rVV10 with spin–orbit coupling": 0.86, "G₀W₀ from r²SCAN, on HSE06's structure": 1.71}, "valence_band_from_the_vacuum_eV": {"HSE06": -5.0, "screened hybrid": -5.2, "r²SCAN+rVV10": -4.88, "rev-vdW-DF2": -4.9, "r²SCAN+rVV10 with spin–orbit coupling": -4.59}, "static_screening_length_in_r²SCAN+rVV10_Å": 61.4, "carriers_trapped_by_the_perfect_sheet": {"about": "In the same cells and methods, the sheet with no defect was searched for a pair of holes or of electrons that traps itself, from joined atoms and broken bonds, and in HSE06 for a single carrier, from a few distortions. A positive depth means that they are lower trapped than in the band, and a negative one that the state is metastable. No barrier to trapping was calculated, and none of this was checked against a measurement.", "states": [{"carriers": "an electron", "structure_in_HSE06": "No bond is made or broken. The largest moment is 0.49 μB, on W.", "transition": "(0/-1)", "below_the_conduction_band_eV": {"HSE06": -0.28, "screened hybrid": -0.08}}]}, "formation_energy_eV_per_formula_unit": {"HSE06": -0.39, "r²SCAN+rVV10": 0.01, "rev-vdW-DF2": 0.06}}, "formation_energy_when_neutral_eV": {"caution": "Some of these results are doubtful; see the notes after them.", "from solid Te (P3_121)": {"HSE06": 5.08, "r²SCAN+rVV10": 4.84, "rev-vdW-DF2": 4.55}, "W-rich": {"HSE06": 4.69}, "Te-rich": {"HSE06": 5.08}, "notes_on_the_results": {"caution": ["At the charge 0, r²SCAN+rVV10 has another shape or spin than HSE06, and rev-vdW-DF2 starts from that."]}}, "energy_to_part_it_into_its_two_neutral_defects_eV": {"HSE06": 0.06, "r²SCAN+rVV10": 0.16, "rev-vdW-DF2": 0.07}, "charge_with_the_Fermi_level_at_mid_gap": {"HSE06": "0", "screened hybrid": "0", "r²SCAN+rVV10": "0 or -1", "rev-vdW-DF2": "0"}, "charges_stable_within_the_gap": {"HSE06": [1, 0, -1, -2], "screened hybrid": [1, 0, -1, -2]}, "charge_transition_levels": [{"transition": "(+1/0)", "caution": "Some of these results are doubtful; see the notes after them.", "from_the_vacuum_eV": {"HSE06": -4.89, "screened hybrid": -5.07, "r²SCAN+rVV10": -5.03, "rev-vdW-DF2": -5.18, "r²SCAN+rVV10 with spin–orbit coupling": -5.04}, "above_the_valence_band_eV": {"HSE06": 0.11, "screened hybrid": 0.13, "r²SCAN+rVV10": -0.15, "rev-vdW-DF2": -0.29, "r²SCAN+rVV10 with spin–orbit coupling": -0.45}, "below_the_conduction_band_eV": {"HSE06": 1.42, "screened hybrid": 1.77, "r²SCAN+rVV10": 1.33, "rev-vdW-DF2": 1.38, "r²SCAN+rVV10 with spin–orbit coupling": 1.31}, "notes_on_the_results": {"caution": ["At the charge 0, r²SCAN+rVV10 has another shape or spin than HSE06, and rev-vdW-DF2 starts from that."]}}, {"transition": "(0/-1)", "caution": "Some of these results are doubtful; see the notes after them.", "from_the_vacuum_eV": {"HSE06": -4.13, "screened hybrid": -4.14, "r²SCAN+rVV10": -4.25, "rev-vdW-DF2": -4.25, "r²SCAN+rVV10 with spin–orbit coupling": -4.19}, "above_the_valence_band_eV": {"HSE06": 0.87, "screened hybrid": 1.06, "r²SCAN+rVV10": 0.63, "rev-vdW-DF2": 0.65, "r²SCAN+rVV10 with spin–orbit coupling": 0.4}, "below_the_conduction_band_eV": {"HSE06": 0.66, "screened hybrid": 0.84, "r²SCAN+rVV10": 0.55, "rev-vdW-DF2": 0.45, "r²SCAN+rVV10 with spin–orbit coupling": 0.46}, "notes_on_the_results": {"caution": ["At the charge 0, r²SCAN+rVV10 has another shape or spin than HSE06, and rev-vdW-DF2 starts from that."]}}, {"transition": "(-1/-2)", "from_the_vacuum_eV": {"HSE06": -3.66, "screened hybrid": -3.63, "r²SCAN+rVV10": -3.65, "rev-vdW-DF2": -3.69, "r²SCAN+rVV10 with spin–orbit coupling": -3.62}, "above_the_valence_band_eV": {"HSE06": 1.33, "screened hybrid": 1.57, "r²SCAN+rVV10": 1.22, "rev-vdW-DF2": 1.2, "r²SCAN+rVV10 with spin–orbit coupling": 0.97}, "below_the_conduction_band_eV": {"HSE06": 0.19, "screened hybrid": 0.33, "r²SCAN+rVV10": -0.05, "rev-vdW-DF2": -0.11, "r²SCAN+rVV10 with spin–orbit coupling": -0.12}}], "agreement_of_the_methods": "HSE06, r²SCAN+rVV10 and rev-vdW-DF2 agree on the sign of the formation energy from the elements, and span 0.53 eV, or 10% of the largest. HSE06, screened hybrid, r²SCAN+rVV10 and rev-vdW-DF2 agree on its charge at mid-gap, though a level lies close to there. From the vacuum, the 4 functionals' (+1/0) levels span 0.29 eV, or 19% of HSE06's gap. From the vacuum, the 4 functionals' (0/-1) levels span 0.12 eV, or 8% of HSE06's gap. From the vacuum, the 4 functionals' (-1/-2) levels span 0.06 eV, or 4% of HSE06's gap.", "states": [{"charge": 1, "method": "HSE06", "net_spin_μB": 1, "structure": "One W lies 0.10 Å from the sheet's middle plane, in a hollow, with 3 W at 2.58, 2.69 and 3.64 Å and 6 Te at 2.70 (×2), 2.73, 2.77, 2.87 and 2.93 Å. One Te lies 1.21 Å sideways from a site of W, with 3 W at 2.54, 2.59 and 2.73 Å. From it, that site's other neighbours are 3 Te at 3.45, 3.58 and 3.63 Å. A site of Te is empty, and around it W–W is 3.03 Å, against 3.52 Å in the perfect sheet. A site of Te is empty, and around it W–W is 2.87 Å, against 3.52 Å in the perfect sheet. A site of Te is empty, and around it W–W is 2.87 Å, against 3.52 Å in the perfect sheet. Of the host's atoms, these have drawn together: W–W from 3.52 to 2.87 Å, W–W from 3.52 to 3.03 Å, W–W from 3.52 to 3.09 Å and W–W from 3.52 to 3.14 Å (×2).", "largest_moments_μB": ["W 0.78", "W 0.24", "W -0.14", "W 0.06"], "Bader_charges_e": ["W +0.60", "Te -0.39"], "one_electron_levels_in_the_gap_eV": {"HSE06": ["0.01: up, filled, 69% on W, 31% on Te", "0.75: up, empty, 68% on W, 32% on Te", "1.09: up, empty, 63% on W, 37% on Te", "1.37: up, empty, 72% on W, 28% on Te", "1.46: up, empty, 64% on W, 36% on Te", "1.50: up, empty, 65% on W, 35% on Te", "0.79: down, empty, 68% on W, 32% on Te", "1.01: down, empty, 63% on W, 37% on Te", "1.47: down, empty, 64% on W, 36% on Te", "1.50: down, empty, 65% on W, 35% on Te"], "r²SCAN+rVV10 with spin–orbit coupling": ["0.25 (×2): empty", "0.43: empty", "0.56: empty", "0.85: empty"]}, "charge_correction_eV": 0.65, "nearest_atoms": ["W -0.28 -2.07 -0.21", "Te -0.31 0.66 -0.05", "W 1.05 2.81 -0.05", "W 1.79 -3.61 -0.29", "W -1.82 2.76 -0.01", "W -2.43 -3.68 -0.05", "Te 1.50 -1.64 -2.19", "Te -2.35 -1.63 -1.90", "Te -2.20 -1.60 1.74", "W 3.17 -0.91 -0.21", "Te -0.23 -4.32 1.57", "Te -0.37 -4.51 -1.81", "Te 2.85 1.28 1.55", "Te 2.92 1.45 -1.69", "Te -3.74 1.50 1.66", "Te -3.76 1.52 -1.67", "Te 4.81 -1.64 1.76", "Te 1.33 4.54 1.90", "Te -2.09 4.56 1.88", "Te 3.21 -4.56 1.72", "Te -2.09 4.57 -1.89", "Te 1.33 4.60 -1.93", "W -4.06 -0.66 -0.01"]}, {"charge": 0, "method": "HSE06", "net_spin_μB": 0, "structure": "A site of Te is empty, and around it W–W is 3.03, 3.06 and 3.31 Å, against 3.52 Å in the perfect sheet. A site of Te is empty, and around it W–W is 3.04, 3.06 and 3.31 Å, against 3.52 Å in the perfect sheet. The two sites are 3.51 Å apart, in one plane of atoms. Of the host's atoms, these have drawn together: W–W from 3.52 to 3.03 Å, W–W from 3.52 to 3.04 Å and W–W from 3.52 to 3.06 Å (×2). The sheet bends by 0.2 Å across the cell.", "one_electron_levels_in_the_gap_eV": {"HSE06": ["1.12: empty, 69% on W, 31% on Te", "1.40: empty, 68% on W, 32% on Te", "1.44: empty, 70% on W, 30% on Te"], "r²SCAN+rVV10 with spin–orbit coupling": ["0.04 (×2): filled", "0.22 (×2): empty", "0.57 (×2): empty", "0.67 (×2): empty"]}, "nearest_atoms": ["W 0.90 -3.30 -0.22", "W -2.41 2.42 -0.22", "W 2.35 -0.63 -0.27", "W 0.63 2.35 -0.27", "W -0.70 -0.40 -0.43", "Te 2.23 1.29 1.62", "Te -2.26 -1.31 1.57", "Te 4.17 -1.50 1.62", "Te 0.79 4.36 1.62", "Te -0.77 -4.40 1.66", "Te -4.19 1.53 1.66", "Te -2.56 4.44 1.64", "Te 2.56 -4.43 1.64", "Te 0.83 -1.55 -2.28", "Te -0.93 1.50 -2.28"], "next_states_found": [{"higher_by_eV": {"HSE06": 0.08}, "net_spin_μB": 2, "structure": "One W lies 0.10 Å from the sheet's middle plane, in a hollow, with 3 W at 2.58, 2.68 and 3.64 Å and 6 Te at 2.70 (×2), 2.73, 2.76, 2.88 and 2.94 Å. One Te lies 1.22 Å sideways from a site of W, with 3 W at 2.55, 2.58 and 2.73 Å. From it, that site's other neighbours are 3 Te at 3.45, 3.58 and 3.64 Å. A site of Te is empty, and around it W–W is 3.02 Å, against 3.52 Å in the perfect sheet. A site of Te is empty, and around it W–W is 2.84 Å, against 3.52 Å in the perfect sheet. A site of Te is empty, and around it W–W is 2.84 Å, against 3.52 Å in the perfect sheet. Of the host's atoms, these have drawn together: W–W from 3.52 to 2.84 Å, W–W from 3.52 to 3.02 Å, W–W from 3.52 to 3.10 Å, W–W from 3.52 to 3.11 Å and W–W from 3.52 to 3.15 Å."}, {"higher_by_eV": {"HSE06": 0.12}, "net_spin_μB": 2, "structure": "One Te lies 1.51 Å inwards and 0.15 Å sideways from a site of Te, with 3 W at 2.55 and 2.81 (×2) Å and 1 Te at 3.23 Å. One Te lies 0.25 Å beyond the sheet's outer plane of atoms, in a hollow, with 3 W at 2.71 and 2.81 (×2) Å and 1 Te at 3.23 Å. A site of Te is empty, and around it W–W is 2.58, 3.04 and 3.48 Å, against 3.52 Å in the perfect sheet. A site of Te is empty, and around it W–W is 4.31 and 4.78 (×2) Å, against 3.52 Å in the perfect sheet. A site of Te is empty, and around it W–W is 2.58, 3.04 and 3.48 Å, against 3.52 Å in the perfect sheet. Of the host's atoms, these have drawn together: W–W from 3.52 to 2.58 Å (×2) and W–W from 3.52 to 3.04 Å (×2). The sheet bends by 0.2 Å across the cell."}]}, {"charge": -1, "method": "HSE06", "net_spin_μB": 1, "structure": "One Te lies 1.49 Å inwards and 0.11 Å sideways from a site of Te, with 3 W at 2.54 and 2.82 (×2) Å and 1 Te at 3.25 Å. One Te lies 0.27 Å beyond the sheet's outer plane of atoms, in a hollow, with 3 W at 2.69 and 2.81 (×2) Å and 1 Te at 3.25 Å. A site of Te is empty, and around it W–W is 2.58, 2.95 and 3.43 Å, against 3.52 Å in the perfect sheet. A site of Te is empty, and around it W–W is 4.25 and 4.79 (×2) Å, against 3.52 Å in the perfect sheet. A site of Te is empty, and around it W–W is 2.58, 2.95 and 3.43 Å, against 3.52 Å in the perfect sheet. Of the host's atoms, these have drawn together: W–W from 3.52 to 2.58 Å (×2) and W–W from 3.52 to 2.95 Å (×2). The sheet bends by 0.2 Å across the cell.", "largest_moments_μB": ["W 0.21", "W 0.18", "W 0.16", "W 0.08", "W 0.07"], "Bader_charges_e": ["Te -0.38", "Te -0.42"], "one_electron_levels_in_the_gap_eV": {"HSE06": ["0.26 (×2): up, filled, 70% on W, 30% on Te", "1.26: up, empty, 72% on W, 28% on Te", "1.30: up, empty, 69% on W, 31% on Te", "0.06: down, filled, 67% on W, 33% on Te", "0.27: down, filled, 73% on W, 27% on Te", "0.74: down, empty, 68% on W, 32% on Te", "1.28: down, empty, 72% on W, 28% on Te", "1.37: down, empty, 69% on W, 31% on Te"], "r²SCAN+rVV10 with spin–orbit coupling": ["0.02: filled", "0.06: filled", "0.25: empty", "0.65 (×2): empty", "0.70: empty", "0.74: empty"]}, "charge_correction_eV": 0.65, "nearest_atoms": ["Te -1.15 0.66 -0.37", "Te 0.85 -0.49 1.92", "W -0.68 -2.07 0.16", "W 1.45 1.62 0.16", "W -3.33 1.92 -0.04", "W 2.11 -1.22 -0.33", "W 4.00 1.65 -0.25", "W 0.58 -4.29 -0.26", "Te -1.13 -5.18 1.70", "Te 3.93 3.58 1.70", "Te 0.46 3.55 -1.62", "Te -2.84 -2.18 -1.62", "Te 0.48 3.61 1.80", "Te -2.89 -2.22 1.80", "Te 3.89 -2.24 1.47", "Te 5.69 0.69 1.66", "Te 2.25 -5.28 1.66", "Te -4.77 0.75 1.90", "Te -3.04 3.76 1.90", "Te -3.05 3.81 -1.88", "Te -4.82 0.73 -1.88", "Te 2.34 0.68 -2.17", "Te 0.58 -2.36 -2.17", "W -4.78 -1.16 0.03", "W -1.37 4.73 0.03"], "next_states_found": [{"higher_by_eV": {"HSE06": 0.21}, "net_spin_μB": 1, "structure": "A site of Te is empty, and around it W–W is 2.96, 2.99 and 3.38 Å, against 3.52 Å in the perfect sheet. A site of Te is empty, and around it W–W is 2.95, 2.99 and 3.38 Å, against 3.52 Å in the perfect sheet. The two sites are 3.51 Å apart, in one plane of atoms. Of the host's atoms, these have drawn together: W–W from 3.52 to 2.95 Å, W–W from 3.52 to 2.96 Å and W–W from 3.52 to 2.99 Å (×2). The sheet bends by 0.2 Å across the cell."}, {"higher_by_eV": {"HSE06": 0.22}, "net_spin_μB": 1, "structure": "One W lies 0.05 Å from the sheet's middle plane, in a hollow, with 3 W at 2.60, 2.74 and 3.57 Å and 6 Te at 2.64, 2.70 (×2), 2.76, 2.90 and 3.05 Å. One Te lies 0.05 Å along the normal and 1.22 Å sideways from a site of W, with 3 W at 2.55, 2.58 and 2.64 Å. From it, that site's other neighbours are 3 Te at 3.47, 3.59 and 3.63 Å. A site of Te is empty, and around it W–W is 2.98 Å, against 3.52 Å in the perfect sheet. A site of Te is empty, and around it W–W is 2.80 Å, against 3.52 Å in the perfect sheet. A site of Te is empty, and around it W–W is 2.80 Å, against 3.52 Å in the perfect sheet. Of the host's atoms, these have drawn together: W–W from 3.52 to 2.80 Å, W–W from 3.52 to 2.98 Å, W–W from 3.52 to 3.10 Å, W–W from 3.52 to 3.11 Å and W–W from 3.52 to 3.16 Å. The sheet bends by 0.1 Å across the cell. Its moments are opposed (a broken-symmetry state), so this isn't a true gap between multiplets."}]}, {"charge": -2, "method": "HSE06", "net_spin_μB": 0, "structure": "One Te lies 1.44 Å inwards and 0.13 Å sideways from a site of Te, with 3 W at 2.57 and 2.81 (×2) Å and 1 Te at 3.26 Å. One Te lies 0.27 Å beyond the sheet's outer plane of atoms, in a hollow, with 3 W at 2.69 and 2.81 (×2) Å and 1 Te at 3.26 Å. A site of Te is empty, and around it W–W is 2.60, 2.95 and 3.41 Å, against 3.52 Å in the perfect sheet. A site of Te is empty, and around it W–W is 4.26 and 4.78 (×2) Å, against 3.52 Å in the perfect sheet. A site of Te is empty, and around it W–W is 2.60, 2.95 and 3.41 Å, against 3.52 Å in the perfect sheet. Of the host's atoms, these have drawn together: W–W from 3.52 to 2.60 Å (×2) and W–W from 3.52 to 2.95 Å (×2). The sheet bends by 0.2 Å across the cell.", "Bader_charges_e": ["Te -0.39", "Te -0.44"], "one_electron_levels_in_the_gap_eV": {"HSE06": ["0.23: filled, 72% on W, 28% on Te", "0.30: filled, 70% on W, 30% on Te", "1.37 (×2): empty, 72% on W, 29% on Te"], "r²SCAN+rVV10 with spin–orbit coupling": ["0.04 (×2): filled", "0.10 (×2): filled", "0.73 (×2): empty", "0.77 (×2): empty"]}, "charge_correction_eV": 2.61, "nearest_atoms": ["Te -1.13 0.65 -0.42", "Te 0.83 -0.48 1.92", "W -0.69 -2.06 0.16", "W 1.44 1.63 0.16", "W -3.33 1.92 -0.05", "W 2.09 -1.21 -0.34", "W 4.01 1.61 -0.26", "W 0.61 -4.27 -0.26", "Te 0.47 3.53 -1.64", "Te -2.82 -2.17 -1.64", "Te -1.14 -5.19 1.66", "Te 3.93 3.58 1.66", "Te 0.49 3.60 1.82", "Te -2.87 -2.22 1.82", "Te 3.88 -2.24 1.45", "Te 5.69 0.69 1.67", "Te 2.24 -5.27 1.67", "Te -3.03 3.75 1.90", "Te -4.76 0.75 1.90", "Te -3.04 3.82 -1.90", "Te -4.83 0.73 -1.90", "Te 0.59 -2.37 -2.18", "Te 2.35 0.67 -2.18", "W -4.71 -1.14 0.02", "W -1.36 4.65 0.02"], "next_states_found": [{"higher_by_eV": {"HSE06": 0.32}, "net_spin_μB": 2, "structure": "One Te lies 0.10 Å beyond the sheet's outer plane of atoms, in a hollow, with 3 W at 2.71 and 2.75 (×2) Å. A site of Te is empty, and around it W–W is 2.67, 2.91 and 3.44 Å, against 3.52 Å in the perfect sheet. A site of Te is empty, and around it W–W is 4.07, 4.43 and 4.49 Å, against 3.52 Å in the perfect sheet. A site of Te is empty, and around it W–W is 2.68, 2.91 and 3.43 Å, against 3.52 Å in the perfect sheet. Of the host's atoms, these have drawn together: W–W from 3.52 to 2.67 Å, W–W from 3.52 to 2.68 Å and W–W from 3.52 to 2.91 Å (×2). The sheet bends by 0.2 Å across the cell."}]}], "lowest_neutral_shapes_of_the_search": [{"method": "r²SCAN+rVV10, roughly, in the small cell", "above_the_lowest_eV": 0.0, "net_spin_μB": 2, "structure": "One W lies 0.06 Å from the sheet's middle plane, in a hollow, with 3 W at 2.61, 2.71 and 3.67 Å and 6 Te at 2.70 (×2), 2.75, 2.78, 2.87 and 2.93 Å. One Te lies 0.14 Å along the normal and 1.25 Å sideways from a site of W, with 3 W at 2.58, 2.60 and 2.75 Å. From it, that site's other neighbours are 3 Te at 3.46, 3.64 and 3.67 Å. A site of Te is empty, and around it W–W is 3.00 Å, against 3.54 Å in the perfect sheet. A site of Te is empty, and around it W–W is 2.82 Å, against 3.54 Å in the perfect sheet. A site of Te is empty, and around it W–W is 2.82 Å, against 3.54 Å in the perfect sheet. Of the host's atoms, these have drawn together: W–W from 3.54 to 2.82 Å, W–W from 3.54 to 3.00 Å, W–W from 3.54 to 3.14 Å (×2) and W–W from 3.54 to 3.18 Å."}, {"method": "r²SCAN+rVV10, roughly, in the small cell", "above_the_lowest_eV": 0.14, "net_spin_μB": 0, "structure": "One Te lies 1.50 Å inwards from a site of Te, with 3 W at 2.54, 2.83 and 2.86 Å and 1 Te at 3.28 Å. One Te lies 0.27 Å beyond the sheet's outer plane of atoms, in a hollow, with 3 W at 2.69, 2.81 and 2.83 Å and 1 Te at 3.28 Å. A site of Te is empty, and around it W–W is 2.57, 2.90 and 3.48 Å, against 3.54 Å in the perfect sheet. A site of Te is empty, and around it W–W is 4.21, 4.80 and 4.89 Å, against 3.54 Å in the perfect sheet. A site of Te is empty, and around it W–W is 2.60, 2.93 and 3.48 Å, against 3.54 Å in the perfect sheet. Of the host's atoms, these have drawn together: W–W from 3.54 to 2.57 Å, W–W from 3.54 to 2.60 Å, W–W from 3.54 to 2.90 Å, W–W from 3.54 to 2.93 Å and W–W from 3.54 to 3.10 Å."}, {"method": "r²SCAN+rVV10, roughly, in the small cell", "above_the_lowest_eV": 0.39, "net_spin_μB": 0, "structure": "A site of Te is empty, and around it W–W is 3.07, 3.13 and 3.34 Å, against 3.54 Å in the perfect sheet. A site of Te is empty, and around it W–W is 3.07, 3.12 and 3.34 Å, against 3.54 Å in the perfect sheet. The two sites are 3.53 Å apart, in one plane of atoms. Of the host's atoms, these have drawn together: W–W from 3.54 to 3.07 Å (×2), W–W from 3.54 to 3.12 Å and W–W from 3.54 to 3.13 Å."}, {"method": "r²SCAN+rVV10, roughly, in the small cell", "above_the_lowest_eV": 0.47, "net_spin_μB": 0, "structure": "One Te lies 0.21 Å beyond the sheet's outer plane of atoms, in a hollow, with 3 W at 2.70, 2.80 and 2.82 Å. A site of Te is empty, and around it W–W is 2.58, 2.87 and 3.48 Å, against 3.54 Å in the perfect sheet. A site of Te is empty, and around it W–W is 4.22, 4.68 and 4.99 Å, against 3.54 Å in the perfect sheet. A site of Te is empty, and around it W–W is 2.72, 2.86 and 3.66 Å, against 3.54 Å in the perfect sheet. Of the host's atoms, these have drawn together: W–W from 3.54 to 2.58 Å, W–W from 3.54 to 2.72 Å, W–W from 3.54 to 2.77 Å, W–W from 3.54 to 2.86 Å and W–W from 3.54 to 2.87 Å, among others. The sheet bends by 0.1 Å across the cell."}], "run_times": ["r²SCAN+rVV10 single point in our DFT code (36 atoms): 15 s on 4 vCPUs (AMD EPYC).", "r²SCAN+rVV10 rough relaxations of the search, up to eight in turn, in our DFT code, 22 runs (34 atoms): 29 to 1,405 s each on 4 vCPUs (AMD EPYC, Intel Xeon).", "relaxations with a learned potential, and not DFT (34 atoms): 8 s on one shared H100.", "relaxations with the learned potential PET-MAD, and not DFT (34 atoms): 68 s on 16 vCPUs (Intel Xeon).", "r²SCAN+rVV10 single point in our DFT code, 7 runs (106 to 108 atoms): 42 to 163 s each on 16 vCPUs (AMD EPYC, Intel Xeon).", "r²SCAN+rVV10 relaxation in our DFT code, 17 runs (106 atoms): 66 to 710 s each on 16 vCPUs (AMD EPYC, Intel Xeon).", "HSE06 single point in our DFT code (108 atoms): 13 s on one H100.", "HSE06 relaxation in our DFT code, 15 runs (106 atoms): 356 to 1,621 s each on 16 vCPUs (AMD EPYC, AMD EPYC 9755, Intel Xeon).", "HSE06 search for a lower electronic state in our DFT code, 7 runs (106 atoms): 1,156 to 3,971 s each on 32 vCPUs (AMD EPYC, Intel Xeon).", "r²SCAN+rVV10 search for a lower electronic state in our DFT code, 6 runs (106 atoms): 312 to 1,365 s each on 16 vCPUs (AMD EPYC, Intel Xeon).", "screened hybrid single point in our DFT code (108 atoms): 33 s on one H200.", "screened hybrid single point with a search for a lower electronic state in our DFT code, 5 runs (106 atoms): 57 to 149 s each on one H100.", "rev-vdW-DF2 single point in our DFT code (108 atoms): 26 s on 16 vCPUs (AMD EPYC).", "rev-vdW-DF2 relaxation with a search for a lower electronic state in our DFT code, 5 runs (106 atoms): 154 to 344 s each on 16 vCPUs (AMD EPYC, Intel Xeon).", "r²SCAN+rVV10 spin–orbit single point in our DFT code (108 atoms): 17 s on one H200.", "r²SCAN+rVV10 spin–orbit single point with a search for a lower electronic state in our DFT code, 5 runs (106 atoms): 22 to 54 s each on one H100."]}